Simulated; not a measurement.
{"formula": "La2Ir4GaSi3", "space_group": "P-4m2", "property": "Bader charges", "method": {"name": "r²SCAN, with Bader's analysis of the density", "program": "our DFT code", "known_error": "In our tests on over 100 crystals, our DFT code's and VASP's mean charges of an element differed by 0.01 e in the median, and by about 0.3 e at most, in perchlorates, where our DFT code's match a calculation with all the electrons."}, "notes": ["Sites are numbered by element in the order of the structure's list, and are given only where an element's atoms differ by 0.05 e or more.", "A Bader charge is not an oxidation state: in a salt it's usually smaller, and in an alloy it also counts how the atoms share the space.", "Our own script averages the atoms' charges, and gives any maximum of the density on a bond between two like atoms of a non-metal or metalloid to those atoms.", "Electrons between the atoms, as in an electride, count as an atom's unless the density has a maximum there.", "The values leave out spin–orbit coupling."], "structure": {"cell": {"a": 4.204, "c": 10.094}, "sites": [["La", "2g", 0, 0.5, 0.2541], ["Ir", "1a", 0, 0, 0], ["Ir", "1b", 0.5, 0.5, 0], ["Ir", "2g", 0, 0.5, 0.6346], ["Ga", "1c", 0.5, 0.5, 0.5], ["Si", "1d", 0, 0, 0.5], ["Si", "2g", 0, 0.5, 0.8751]], "relaxed_in": "r²SCAN", "starting_structure": "a calculated one from the Alexandria database"}, "values": {"mean_charges_e": {"La": 1.62, "Ir": -1.52, "Ga": 0.5, "Si": 0.78}, "charges_of_unlike_sites_e": {"Ir1": -1.33, "Ir2": -1.35, "Ir3": -1.71, "Si1": 0.54, "Si2": 0.91}, "mean_basin_volumes_Å3": {"La": 19.4, "Ir": 22.8, "Ga": 12.7, "Si": 11.9}}, "ground_state": {"method": "r²SCAN", "program": "our DFT code", "energy_above_hull_meV_per_atom": 21, "magnetic_order": "none"}, "run_times": {"this_property": ["Our DFT code, r²SCAN single point with Bader charges (10 atoms, 486 k-points): 57 s on 4 vCPUs (AMD EPYC)."]}}